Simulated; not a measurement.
{"formula": "VRh4Zn2Sn", "space_group": "P4/mmm", "property": "orbital make-up of the electronic states", "method": {"name": "r²SCAN, with Löwdin's projections of the states", "program": "our DFT code", "known_error": "In our tests on 61 crystals, our DFT code and VASP agreed within 0.05 eV on a centre and 1 point on a share nine times in ten, but another choice of orbitals often changes a share by 10 to 60% of itself, and typically moves a centre by 0.1 eV, or by 0.3 for an early metal's d and 0.7 for a metal's p."}, "notes": ["Our DFT code projects the states on free atoms' orbitals, made orthogonal by Löwdin's method, and our own script averages over energy, so counts and shares are approximate.", "A shell's centre is the mean energy of the middle 80% of its filled states, over all its element's atoms, and its marks are the means around their 10% and 90% points. Its count includes its share of the bonds, so a formally empty shell has one too.", "In our tests against measurement (in arXiv:1505.05245 and arXiv:2007.11150), r²SCAN put the d states of Zn and Cd 1.6 to 3.2 eV too high.", "Energies are from the Fermi level, and states are counted down to −12 eV, or −17 for V 3d, Zn 3d, Sn 5s and Sn 5p. A shell may have gaps between its marks, so its centre is a mean and needn't be a level. Weight in a distant band can pull a mark far out, and the centre too.", "Densities of states are of both spins, and are converged to about 5%, except beside narrow peaks and in dips. Those at the Fermi level are averaged over about 0.1 eV, so beside a steep edge they take in its tail.", "The rest of the states lies in shells that aren't named, such as most elements' outer s, or in no orbital, as between the atoms. Most metals' empty p shells aren't projected on, so their neighbours' counts and shares take in part of that weight.", "These states are calculated without spin–orbit coupling, which would split Sn 5p.", "The remaining notes are on the crystal's structure and ground state.", "r²SCAN can give a metal moments that are too large, or that the real one lacks, and can choose the wrong order."], "values": {"filled_shells": {"V 3d": {"electrons_per_atom": 3.7, "centre_eV": -2.24, "lower_mark_eV": -4.6, "upper_mark_eV": -0.2}, "Rh 4d": {"electrons_per_atom": 8.6, "centre_eV": -2.93, "lower_mark_eV": -5.2, "upper_mark_eV": -1.4}, "Zn 3d": {"electrons_per_atom": 10.0, "centre_eV": -7.45, "lower_mark_eV": -7.7, "upper_mark_eV": -6.6}, "Sn 5s": {"electrons_per_atom": 1.3, "centre_eV": -9.02, "lower_mark_eV": -10.5, "upper_mark_eV": -4.3}, "Sn 5p": {"electrons_per_atom": 2.9, "centre_eV": -4.71, "lower_mark_eV": -7.5, "upper_mark_eV": -1.7}}, "states_at_the_fermi_level_per_eV_per_atom": 0.27, "mean_states_per_eV_per_atom_in_ranges_from_the_fermi_level": {"−1.5 to 0 eV": 0.5, "−0.3 to 0 eV": 0.57, "0 to 0.3 eV": 0.35, "0 to 1.5 eV": 0.68}, "shares_at_the_fermi_level_percent": {"Rh 4d": 49, "V 3d": 35, "Sn 5p": 4, "Sn 5s": 1, "the rest": 10}, "states_at_the_fermi_level_per_eV_per_atom_of_its_element": {"V 3d": 0.75, "Rh 4d": 0.26, "Zn 3d": 0.004, "Sn 5s": 0.011, "Sn 5p": 0.092}}, "structure": {"cell": {"a": 4.312, "c": 6.12}, "sites": [["V", "1a", 0, 0, 0], ["Rh", "4i", 0, 0.5, 0.2431], ["Zn", "1b", 0, 0, 0.5], ["Zn", "1c", 0.5, 0.5, 0], ["Sn", "1d", 0.5, 0.5, 0.5]], "relaxed_in": "r²SCAN", "starting_structure": "a calculated one from the Open Quantum Materials Database"}, "ground_state": {"method": "r²SCAN", "program": "our DFT code", "energy_above_hull_meV_per_atom": 28, "magnetic_order": "antiferromagnetic"}, "notes_on_the_results": {"notes": ["Within 1.5 eV of the Fermi level the density of states, per eV and atom and averaged over about 0.1 eV, is highest (1.27) at the lower end of that range. Within 1.5 eV of the Fermi level it is lowest (0.24) at +0.05 eV."]}, "run_times": {"this_property": ["Our DFT code, r²SCAN single point with density of states (16 atoms, 7×7×7 k-mesh, 12×12×12 k-mesh for the density of states, spin-polarised): 93 s on 16 vCPUs (AMD EPYC)."]}}